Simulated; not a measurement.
{"formula": "Cs2SrU2O7", "space_group": "I4/mmm", "property": "band gap", "method": {"name": "HSE06, without phonons or spin–orbit coupling", "program": "dft", "known_error": "We have no test on such magnets, and in our tests on four magnetic dioxides of actinides HSE06 missed the measured gap by 0.3 eV on average."}, "notes": ["Whether the gap is direct is judged in the zone of the magnetic cell, which is twice as large as the crystal's primitive cell and folds its bands.", "Spin–orbit coupling, which is left out, splits a partly filled f shell, and may change this gap markedly.", "The remaining notes are on the crystal's structure and ground state.", "The ground state's moments on uranium are the spins alone, without the orbital moments that spin–orbit coupling brings. The real moments on uranium, and their order, may be quite different, or they may vanish.", "r²SCAN+U can choose the wrong magnetic order, or give one to a crystal that really has none."], "values": {"band_gap_eV": 3.75, "gap_type": "indirect, but nearly direct", "least_direct_gap_eV": 3.77, "band_gap_with_spin_orbit_eV": null, "sizes_of_the_largest_moments_within_atomic_spheres_μB": {"U": 0.83}}, "structure": {"cell": {"a": 4.373, "c": 23.677}, "sites": [["Cs", "4e", 0, 0, 0.1929], ["Sr", "2a", 0, 0, 0], ["U", "4e", 0, 0, 0.4097], ["O", "2b", 0, 0, 0.5], ["O", "4e", 0, 0, 0.3255], ["O", "8g", 0, 0.5, 0.0788]], "relaxed_in": "r²SCAN+U (U = 1 eV on uranium)", "starting_structure": "a calculated one from the Alexandria database"}, "ground_state": {"method": "r²SCAN+U", "program": "dft", "energy_above_hull_meV_per_atom": 0, "band_gap_eV": 2.44, "band_gap_with_spin_orbit_eV": 2.03, "magnetic_order": "antiferromagnetic"}, "notes_on_the_results": {"notes": ["HSE06 with spin–orbit coupling isn't set up here for magnets. The change that the coupling makes in r²SCAN+U would leave a gap of 3.33 eV, but what it does to this partly filled shell there needn't hold in HSE06."]}, "run_times": {"this_property": ["HSE06 single point with band energies, 2 runs (24 atoms, 20 k-points, bands at 4 k-points, spin-polarised): 7.4 to 7.8 min each on 16 vCPUs (Intel Xeon).", "PBEsol+U single point, 2 runs (24 atoms, 9 k-points, spin-polarised): 30 s each on 4 vCPUs (Intel Xeon).", "PBEsol+U search for the lowest filling of the orbitals (24 atoms, 9 k-points, spin-polarised, light settings): 39 s on 4 vCPUs (Intel Xeon).", "Together these used 4.2 vCPU-hours."]}}